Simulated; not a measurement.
{"formula": "TaVO4", "space_group": "P2_1/c", "property": "dielectric response", "method": {"name": "r²SCAN+U (U = 1 eV on V) finite displacements for the vibrations and the Born charges, by forces and Berry phases, and HSE06 perturbation theory for the electronic permittivity, at 0 K, in its magnetic order", "program": "dft", "known_error": "In our tests of this method on magnetic insulators in which HSE06 gave a value, most of them with a U, the electronic permittivity was typically 5% from the measured one (12 crystals, whose mean errors reached 10%), and the static one typically 7% (15, many measured at room temperature, whose mean errors reached 21%)."}, "notes": ["Perturbation theory here doesn't take r²SCAN with spin, so the electronic permittivity is HSE06's, on the same structure.", "The indices and the reflectance, at normal incidence, hold well below the gap and above the vibrations, and the polarisability is by Clausius and Mossotti's relation. A single permittivity is a mean over directions, and the single index and the reflectance follow from the mean electronic permittivity. The principal indices are listed lowest first, and the birefringence is their spread.", "Tensors have x along a and y in the plane of a and b, and a Born tensor is that of the atom at its site's listed position, with a row for each direction of the field. An element's sites are numbered in the structure's order.", "The listed frequencies are harmonic, at Γ and transverse, with each degenerate set given once. Stability away from Γ wasn't calculated.", "The values leave out spin–orbit coupling.", "The remaining notes are on the crystal's structure and ground state.", "In our tests on oxides, the gap in r²SCAN with a U missed measured ones by 0.5 eV on average, and was about as often too wide as too narrow.", "r²SCAN+U can choose the wrong magnetic order, or give one to a crystal that really has none."], "caution": "Some of these results are doubtful; see the notes after them.", "values": {"static_permittivity": 61.8, "electronic_permittivity": 5.1, "ionic_permittivity": 56.7, "refractive_index": 2.26, "principal_refractive_indices": [2.226, 2.226, 2.324], "birefringence": 0.098, "reflectance_below_the_gap": 0.149, "electronic_polarisability_Å3_per_formula_unit": 9.21, "static_permittivity_tensor": [[40.5, 0, -14.2], [0, 58.1, 0], [-14.2, 0, 86.8]], "electronic_permittivity_tensor": [[5.03, 0, 0.16], [0, 4.95, 0], [0.16, 0, 5.33]], "born_charges_e": [{"site": "Ta", "mean": 7.63, "tensor": [[7.32, -0.1, 0.17], [0.49, 7.34, 0.01], [0.25, -0.8, 8.24]]}, {"site": "V", "mean": 3.74, "tensor": [[3.63, 1.46, 0.11], [1.22, 3.69, -0.57], [-0.05, -0.08, 3.9]]}, {"site": "O1", "mean": -2.92, "tensor": [[-2.42, 1.22, 0.46], [1.08, -2.99, -1.49], [0.16, -1.23, -3.36]]}, {"site": "O2", "mean": -2.77, "tensor": [[-3.06, -1.21, -0.6], [-1.32, -2.53, 0.26], [-0.26, 0.5, -2.71]]}], "infrared_active_frequencies_cm-1": [65, 80, 109, 118, 177, 224, 254, 270, 277, 292, 308, 335, 348, 394, 428, 445, 460, 523, 530, 577, 580], "permittivity_that_each_adds": [1.87, 22.4, 10.4, 5.5, 0.23, 2.89, 3.51, 0.29, 2.19, 1.04, 0.01, 1.59, 0.02, 1.79, 0.18, 0.09, 0.07, 1.23, 1.0, 0.26, 0.19], "other_optical_frequencies_cm-1": [138, 306, 312, 345, 422, 435, 526, 548, 642, 660, 702, 876], "highest_polar_longitudinal_frequency_cm-1": 817}, "structure": {"cell": {"a": 5.603, "b": 4.686, "c": 5.577, "beta": 114.13}, "sites": [["Ta", "2a", 0, 0, 0], ["V", "2d", 0.5, 0, 0.5], ["O", "4e", 0.144, 0.204, 0.3399], ["O", "4e", 0.3417, 0.6963, 0.6444]], "relaxed_in": "r²SCAN+U (U = 1 eV on V)", "starting_structure": "a calculated one from the Alexandria database"}, "ground_state": {"method": "r²SCAN+U", "program": "dft", "energy_above_hull_meV_per_atom": 8, "magnetic_order": "antiferromagnetic"}, "notes_on_the_results": {"notes": ["Of the 56.7 that the ions add to the mean permittivity, 22.4 comes from the vibration at 80 cm⁻¹ (kinetic energy 40% Ta, 30% O and 30% V), 10.4 from that at 109 cm⁻¹ (40% Ta, 33% V and 27% O) and 5.50 from that at 118 cm⁻¹ (59% Ta, 30% V and 11% O). The lowest vibration that adds 0.1 or more is at 65 cm⁻¹ (83% Ta and 13% V), and adds 1.87. The polar vibrations' mean frequency, weighted by what each adds and taken over inverse squares, is 102 cm⁻¹.", "The lowest optical vibration's kinetic energy is 83% Ta and 13% V, and the highest one's 100% O.", "Where the gap without exact exchange is narrow or closed, as it is here, HSE06's electronic permittivity can be far off.", "The structure's symmetry forbids piezoelectricity.", "For comparison, the crystal was relaxed again and calculated wholly in PBEsol, with a U of 2.4 eV on V. Its volume there is 0.7% smaller. Its gap on the k-mesh is then 1.07 eV. That gives a mean electronic permittivity of 6.63 and a static one of 67.6, with the lowest vibration at 63 cm⁻¹. That relaxation, and any run in PBEsol with phonons or Berry phases, count in this record's times, but not in its values.", "The remaining notes are on the crystal's structure and ground state.", "The crystal lies 8 meV per atom above another structure of this formula, one from the Materials Project in space group I4_1md."]}, "run_times": {"this_property": ["r²SCAN+U finite-difference Γ-point phonons with their ground state (24 atoms, 105 k-points, spin-polarised): 34 min on 16 vCPUs (Intel Xeon).", "r²SCAN+U single point with Berry-phase polarisation, 19 runs (24 atoms, 224 k-points, spin-polarised): 64 s to 4.1 min each on 16 vCPUs, summing to 49 min.", "HSE06 single point (24 atoms, 36 k-points, spin-polarised): 7.5 min on 16 vCPUs (Intel Xeon).", "HSE06 DFPT permittivity and Born charges with their ground state (24 atoms, 36 k-points, further k-points of its own for the field's response, spin-polarised): 7.2 min on 32 vCPUs (Intel Xeon).", "PBEsol+U single point, 4 runs (24 atoms, spin-polarised): from 12 s (24 k-points, light settings) to 25 s (32 k-points) on 4 vCPUs (AMD EPYC), summing to 68 s.", "PBEsol+U single point (24 atoms, 150 k-points, spin-polarised): 17 s on 16 vCPUs (AMD EPYC).", "PBEsol+U search for the lowest filling of the orbitals, 2 runs (24 atoms, 12 k-points, spin-polarised, light settings): 7 to 71 s each on 4 vCPUs (AMD EPYC).", "PBEsol+U relaxation (24 atoms, 32 k-points, spin-polarised, 7 steps): 18 s on 16 vCPUs (AMD EPYC).", "PBEsol+U single point with band energies, 3 runs (24 atoms, 150 k-points, spin-polarised): from 19 s (bands at 20 k-points) to 24 s (bands at 65 k-points) on 16 vCPUs (AMD EPYC), summing to 63 s.", "PBEsol+U DFPT Γ-point phonons, permittivity and Born charges with their ground state (24 atoms, 105 k-points, further k-points of its own for the field's response, spin-polarised): 6.4 min on 16 vCPUs (Intel Xeon).", "PBEsol+U DFPT Γ-point phonons with their ground state (24 atoms, 336 k-points, spin-polarised): 17 min on 16 vCPUs (Intel Xeon).", "Together these used 35 vCPU-hours."]}}